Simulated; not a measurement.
{"formula": "La5Mg4Ag", "space_group": "P4/mmm", "property": "relaxed structure and formation energy", "method": {"name": "r²SCAN", "program": "dft", "known_error": "On alloys and other crystals with few anions or none in our tests, it missed measured formation enthalpies by 0.05 eV per atom and volumes by 1.5% on average. Its competing phases and elements may have used any of our builds. Put on one zero, their energies agreed within 0.13 meV per atom in nine of ten, but about one magnetic run in fifty ended in another state."}, "notes": ["A learned potential took the relaxation's first steps, and DFT finished it. No distortion of lower symmetry was looked for, except any that an order of spins or orbitals brings, so the crystal may be unstable against one.", "The hull is built from a list of measured and predicted phases of these elements, in the same method. Most of those were relaxed by a learned potential and then loosely by DFT, which in a few left the potential's cell as it was.", "In our tests the cohesive energies of 22 transition metals missed by 0.4 eV per atom on average, and a compound carries its elements' errors in proportion.", "The states at the Fermi level are averaged over about 0.1 eV.", "A label such as La1 counts that element's sites, in the structure's order.", "The formation energy is relative to double hcp La, hcp Mg and fcc Ag.", "Our list of phases has no other structure of this formula, so none was compared."], "caution": "Some of these results are doubtful; see the notes after them.", "structure": {"cell": {"a": 3.947, "c": 19.693}, "sites": [["La", "1a", 0, 0, 0], ["La", "2g", 0, 0, 0.2044], ["La", "2g", 0, 0, 0.4076], ["Mg", "2h", 0.5, 0.5, 0.1025], ["Mg", "2h", 0.5, 0.5, 0.304], ["Ag", "1d", 0.5, 0.5, 0.5]], "relaxed_in": "r²SCAN", "before_relaxation": {"source": "a calculated one from the Alexandria database", "space_group": "P4/mmm", "cell": {"a": 3.95, "c": 19.496}, "sites": [["La", "1a", 0, 0, 0], ["La", "2g", 0, 0, 0.204], ["La", "2g", 0, 0, 0.4063], ["Mg", "2h", 0.5, 0.5, 0.1023], ["Mg", "2h", 0.5, 0.5, 0.3029], ["Ag", "1d", 0.5, 0.5, 0.5]]}}, "values": {"formation_energy_eV_per_atom": -0.151, "energy_above_hull_meV_per_atom": 6, "cohesive_energy_eV_per_atom": 3.09, "band_gap_eV": 0.0, "states_at_fermi_level_per_eV_per_atom": 0.8, "unenhanced_sommerfeld_coefficient_mJ_per_K2_per_mol_of_atoms": 1.89, "density_g_per_cm3": 4.87, "volume_Å3_per_atom": 30.69, "magnetic_order": "ferrimagnetic", "kind_of_order_is_decided_in_this_method": false, "net_moment_μB_per_formula_unit": 0.27, "dimensions_of_bonding": 3, "is_polar": false, "nearest_neighbours_Å": {"La–Ag": 3.33, "La–Mg": 3.41}, "neighbours": {"La1": "8 Mg at 3.44 Å and 6 La (4 at 3.95 and 2 at 4.03 Å)", "La2": "8 Mg (4 at 3.41 and 4 at 3.44 Å) and 6 La (4 at 3.95, 1 at 4.00 and 1 at 4.03 Å)", "La3": "4 Ag at 3.33 Å, 4 Mg at 3.46 Å and 6 La (1 at 3.64, 4 at 3.95 and 1 at 4.00 Å)", "Mg1": "8 La at 3.44 Å", "Mg2": "8 La (4 at 3.41 and 4 at 3.46 Å)", "Ag": "8 La at 3.33 Å [cube]"}, "shortest_distances_of_other_pairs_Å": {"Mg–Ag": 3.86, "Mg–Mg": 3.95, "Ag–Ag": 3.95}, "lowest_mixture_of_other_formulas": [{"formula": "LaMg", "space_group": "Pm-3m", "share_of_atoms": 0.533, "formation_energy_eV_per_atom": -0.125, "structure_is_from": "the Materials Project"}, {"formula": "LaMgAg", "space_group": "P-62m", "share_of_atoms": 0.3, "formation_energy_eV_per_atom": -0.268, "structure_is_from": "the Materials Project"}, {"formula": "La4Mg", "space_group": "I4/mmm", "share_of_atoms": 0.167, "formation_energy_eV_per_atom": -0.065, "structure_is_from": "the Materials Project"}], "energy_above_that_mixture_meV_per_atom": 6}, "notes_on_the_results": {"notes": ["The relaxed crystal is itself among the listed phases, one from Alexandria.", "The magnetic order is undecided, since the lowest states are too close to rank with confidence. DFT often gives a metal weak moments that the real one lacks, so this one's may not be real."]}, "run_times": {"relaxation_and_ground_state": ["The learned potential PET-MAD, first guess at the structure, which DFT may not use (10 atoms): 17 s on 4 vCPUs (AMD EPYC).", "r²SCAN single point, 8 runs (10 atoms): from 11 s (100 k-points, light settings) to 34 s (100 k-points, spin-polarised, light settings) on 4 vCPUs (AMD EPYC), summing to 3.1 min.", "r²SCAN single point, 5 runs (spin-polarised): from 17 s (20 atoms, 81 k-points, light settings) to 81 s (20 atoms, 64 k-points, light settings) on 16 vCPUs, summing to 3.4 min.", "r²SCAN relaxation (10 atoms, 128 k-points, spin-polarised, 5 steps): 23 s on 16 vCPUs (AMD EPYC).", "r²SCAN single point with band energies (10 atoms, 324 k-points, bands at 96 k-points, spin-polarised): 27 s on 16 vCPUs (AMD EPYC).", "Together these used 80 vCPU-minutes."]}}